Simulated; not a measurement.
{"formula": "Ba2Zn6Ge3", "space_group": "P-62m", "property": "optical response and colour of a metal", "method": {"name": "r²SCAN", "program": "dft", "known_error": "In our tests on 21 metals, its reflectance near 633 nm missed the measured one by 4 percentage points in the median, but by 19 to 28 in copper, TiN and AuAl₂, and in an earlier test by 38 in VN."}, "notes": ["The spectrum is that of independent particles, without local fields or spin–orbit coupling. The free electrons' damping isn't calculated, but taken as 0.1 eV. The transitions between bands are smeared by 0.1 eV, and their lifetimes, which would smooth peaks and dips, are left out.", "A reflectance is a flat surface's at normal incidence, and the colour is that of its mirror reflection in daylight. They and ε are means over polarisations. The film is free-standing and has that mean ε, and the sunlight is AM1.5G. The sphere is far smaller than the wavelength, and a value for a range is a mean over photon energy.", "The lowest plasmon is taken as the first energy at which ε₁ rises through zero with an ε₂ under 2, or under 5 if that zero is sharp. The strongest peak of energy loss can lie far higher. Over 8 eV ε₁ often grazes zero, so the plasmon can be many eV wide, and another zero could have counted. Its energy hasn't been tested against measurement."], "structure": {"cell": {"a": 7.936, "c": 4.328}, "sites": [["Ba", "2c", "1/3", "2/3", 0], ["Zn", "3f", 0.1821, 0, 0], ["Zn", "3g", 0.7138, 0, 0.5], ["Ge", "3g", 0.3528, 0, 0.5]], "relaxed_in": "r²SCAN", "starting_structure": "a calculated one from the Open Quantum Materials Database"}, "values": {"unscreened_plasma_energy_of_free_electrons_eV": 2.63, "least_unscreened_plasma_energy_over_polarisations_eV": 1.76, "polarisation_of_plasmon_and_onset": "along c", "lowest_plasmon_eV": 11.66, "interband_onset_eV": 0.55, "reflectance_percent": {"450 nm": 57, "550 nm": 54, "633 nm": 52, "650 nm": 50}, "permittivity_at_633_nm": {"ε1": 19, "ε2": 24}, "interband_ε2": {"0.5 eV": 5.1, "0.75 eV": 11, "1 eV": 26, "1.25 eV": 19, "1.5 eV": 17, "2 eV": 26, "3 eV": 18, "5 eV": 6.0}, "colour_CIELAB": {"L*": 79, "a*": -1, "b*": -2, "C*": 3}, "sunlight_absorbed_by_an_opaque_piece_percent": 49, "daylight_through_a_10_nm_film_percent": 15, "width_of_hyperbolic_range_eV": 0.16, "absorption_of_a_small_sphere_in_water_um2_per_um3": {"400 to 700 nm": 9.8, "700 to 1350 nm": 3.9}, "mean_interband_ε2_from_800_to_2500_nm": 16}, "ground_state": {"method": "r²SCAN", "program": "dft", "energy_above_hull_meV_per_atom": 39, "magnetic_order": "none"}, "notes_on_the_results": {"notes": ["The free electrons' plasma energy is 2.63 eV (1.8 across c and 3.8 along c). The plasmon is given for light polarised along c, where the crystal conducts best. That polarisation's ε₁ first rises through zero at 0.70 eV, but with an ε₂ of 7.1 that is too damped to count as a plasmon. The lowest zero that is sharp, or has little loss, is the plasmon at 11.66 eV.", "Up to 8 eV, the mean ε₂ of the transitions between bands has local peaks of 27 at 1.0 eV and 29 at 2.4 eV. For light polarised along c, the ε₂ of the transitions between bands first reaches 1 at 0.55 eV. A clear window, in which it stays under 1 just above the plasmon, is looked for only where the plasmon lies under 5 eV.", "At 633 nm, depending on the polarisation, it reflects 51% across c and 54% along c, a contrast of 3 points.", "The absorption of a small sphere of it in water has no strong, clear peak between 0.5 and 5 eV, but rises to 81 μm² per μm³ by 5 eV. The sphere's plasmon needs ε₁ near −3.5 and a small ε₂.", "From 0.47 eV to 0.63 eV the crystal is hyperbolic: ε₁ is negative for one polarisation and positive for another, and in both larger in size than ε₂. The loss matters least at 0.54 eV, where ε is 20 + 9.0i across c and −23 + 9.9i along c. Its lower end is set by the positive ε₁, and just beyond it ε is 11 + 12i across c. Its upper end is set by the negative ε₁, and just beyond it ε is −7.2 + 7.3i along c."]}, "run_times": {"this_property": ["r²SCAN single point with independent-particle optics (11 atoms, 360 k-points, 146 bands, k·p interpolation between the k-points): 2.7 min on 4 vCPUs (AMD EPYC)."]}}